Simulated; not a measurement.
{"formula": "Ca2PdGe3", "space_group": "Fmmm", "property": "electric field gradients and quadrupole couplings", "method": {"name": "r²SCAN", "program": "our DFT code", "known_error": "In our tests on 74 crystals, 83 quadrupole couplings of various elements lay typically 10% from the measured ones, and within 25% four times in five, though small ones can be far off."}, "notes": ["The gradients are for atoms at rest. Vzz is the tensor's principal value of largest size. A coupling is the size of eQVzz/h, for the isotope's tabulated quadrupole moment Q (Stone, IAEA, INDC(NDS)-0833, 2021). A site's number counts its element's sites in the structure's order.", "The gradient at Pd is what is left of large parts that cancel. In our repeats of gradients over 0.3 × 10²¹ V/m² that passed our other checks, our DFT code's and VASP's sizes differed by over a quarter at 3 of 36 sites of Pd and 12 of 55 of Pt."], "caution": "Some of these results are doubtful; see the notes after them.", "structure": {"cell": {"a": 8.498, "b": 8.467, "c": 14.672}, "sites": [["Ca", "8f", 0.25, 0.25, 0.25], ["Ca", "8g", 0.2448, 0, 0], ["Pd", "8i", 0, 0, 0.1673], ["Ge", "8i", 0, 0, 0.3331], ["Ge", "16m", 0, 0.2496, 0.0835]], "relaxed_in": "r²SCAN", "starting_structure": "a calculated one from the Alexandria database"}, "values": {"sites": {"Ca1": {"Vzz_1e21_V_per_m2": 0.74, "asymmetry": 0.58, "Vzz_axis": "along c", "isotope": "43Ca", "quadrupole_coupling_size_MHz": 0.73, "highest_NQR_line_MHz": 0.151}, "Ca2": {"Vzz_1e21_V_per_m2": 0.44, "asymmetry": 0.28, "Vzz_axis": "along b", "isotope": "43Ca", "quadrupole_coupling_size_MHz": 0.431, "highest_NQR_line_MHz": 0.092}, "Pd": {"Vzz_1e21_V_per_m2": 11.4, "asymmetry": 0.04, "isotope": "105Pd", "quadrupole_coupling_size_MHz": 182, "highest_NQR_line_MHz": 54.6}, "Ge1": {"Vzz_1e21_V_per_m2": -5.66, "asymmetry": 0.36, "isotope": "73Ge", "quadrupole_coupling_size_MHz": 26.8, "highest_NQR_line_MHz": 4.43}, "Ge2": {"Vzz_1e21_V_per_m2": -4.8, "asymmetry": 0.76, "isotope": "73Ge", "quadrupole_coupling_size_MHz": 22.7, "highest_NQR_line_MHz": 3.61}}}, "ground_state": {"method": "r²SCAN", "program": "our DFT code", "energy_above_hull_meV_per_atom": 16, "magnetic_order": "none"}, "notes_on_the_results": {"notes": ["At Ca2, a coarser mesh of k-points changes the gradient by 5%.", "At Pd, Ge1 and Ge2, a coarser mesh of k-points may change the gradient by up to a quarter, or by 0.04 × 10²¹ V/m² where it is small.", "The remaining notes are on the crystal's structure and ground state.", "The crystal lies 16 meV per atom above another structure of this formula, in space group P6/mmm."]}, "run_times": {"this_property": ["Our DFT code, r²SCAN single point with electric field gradients, 2 runs (12 atoms): 15 s (360 k-points) and 28 s (864 k-points) on 16 vCPUs (Intel Xeon)."]}}